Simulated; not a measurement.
{"step": "H2* → 2 H*", "covered_by": "(Cp)*, 2 in the cell, or 1.3 a nm²", "abbreviations": {"Cp": "cyclopentadienyl, C5H5"}, "face": "Ru(0001)", "about": "Part of a network of reactions for the thermal atomic layer deposition of Ru on itself. The slab was cut from the crystal at rev-vdW-DF2's lattice (a = 2.711, c = 4.276 Å), and is 6.4 Å thick, with its lowest 50% of atoms held. In rev-vdW-DF2's tests of this slab with Cl, CO and an adatom, a finer k-mesh than the energies' moved an energy of adsorption by up to 0.01 eV (0.5%), a wider cell (where the site was the same) by 0.01 eV (0.6%), and more held layers by 0.07 eV (3.3%), where the percentages are of those energies' mean size.", "method": "Plane-wave PAW DFT in our DFT code. rev-vdW-DF2 made the structures and vibrations, from starts that learned potentials proposed, and r²SCAN+rVV10, optB88-vdW and RPBE are single points on those structures. optB88-vdW is close kin to rev-vdW-DF2, so their agreement shows little. RPBE has no dispersion, so it binds large fragments too weakly, to the slab and to each other. A star marks what is adsorbed. Energies are electronic, with no zero-point energy unless they say so. PET-MAD ran with D3 dispersion. The slab is Ru100, with its lowest 50 atoms held, in a cell of 1.59 nm² by 22.5 Å, with a dipole correction. Its k-mesh is 2×2 shifted for structures and 3×3 shifted for energies, which are extrapolated from a Gaussian smearing of 0.2 eV. Each energy had a search for lower electronic states. rev-vdW-DF2's also tested for a magnet, and the other methods have spin only where it found one. In a bond or a structure the slab's atoms are marked (s) and the layer's (l), and z is from the slab's highest atom under the layer alone. Atoms count as bonded within 1.22 times the sum of their covalent radii plus 0.1 Å, and hollows of different stacking aren't told apart. Wavenumbers are with the slab held still, so by the reduced mass the stretch of a bond to one of its atoms is too low, by up to about half where that atom is much the lighter. The layer is held still too, so the stretch of a heavy atom's bond to one of its light atoms can be several times too low. The layer's copies are spectators, and whatever the equation names is added to them. Every structure has that same count, which stay whole on the slab but are arranged anew, and its energy is taken against the layer alone, as its own search arranged it, which needn't be the lowest way. What is added can squeeze the spectators into the rest of a small cell, which can cost more than on a wide face at this coverage. Only a metal atom that is added, bare or in a complex, may bond to spectators, and not if one of its ligands is their like. Any other bond to one counts as another species, and so as another step. Whether such a layer would form, or last at a process's temperature, isn't tested here. Each reactant and product is at its lowest found, in a cell of its own with the whole layer. But H2* was sought by landing the free molecule, so a lower form may lie behind a barrier. A path may pass through such a form, and the values still count from the given one.", "the_layer_alone_in_rev-vdW-DF2": {"copies_by_their_bonds": {"C to 1 Ru (×5)": 2}}, "search": "The learned potential PET-MAD began 18 scans and 40 guesses with the bonds half made, tried tops in 64 further arrangements of the spectators, and refined the lowest. DFT tried 3 of its lowest paths, and a lower one may exist. Moves between sites, of the spectators too, are taken to be faster than the step.", "known_errors": ["Against 15 barriers of small molecules on Ru, Rh, Ir and NiAl, derived from measurements (three are those of functionals that match molecular beams, one of them RPBE), the mean absolute error was 0.41 eV (46% of the mean size) in rev-vdW-DF2, 0.50 (55%) in r²SCAN+rVV10, 0.35 (39%) in optB88-vdW and 0.16 (18%) in RPBE. On average rev-vdW-DF2 put the 7 from the gas 0.56 eV (77%) too low, the 5 splittings on the surface 0.29 eV (31%) too low and the 3 recombinations 0.28 eV (22%) too high. In rev-vdW-DF2, 29 differences between them of over 0.2 eV (0.87 on average) were 58% off, and 86% had the right sign. So rev-vdW-DF2 missed our pass mark (0.2 eV and 25%, with differences under 50% off and 85% right in sign). RPBE met it. Trends between faces are barely tested. No measured case had a halogen, a precursor or a large ligand, or was on Mo or a silicide.", "That check is of clean faces. Among spectators only two values were checked, water's binding among O on Ru and CO's barrier to burning among O on Rh (with 0.44 of a layer, against the measured 0.5), and the mean absolute error was 0.18 eV (20% of the mean size) in rev-vdW-DF2, 0.33 (37%) in r²SCAN+rVV10, 0.18 (21%) in optB88-vdW and 0.27 (30%) in RPBE. These are too few for a pass.", "A lower arrangement may exist. A fragment that is no step's reactant has seldom had such a start.", "Of 161 random states and tops on covered faces, a search twice as long from another seed found one lower by over 0.1 eV for 29 (18%), by 1.12 eV at most, and only a higher one for 25. It found one for 1 of the 2 that had none.", "In 14 random cases with no spin in the narrower cells, VASP's r²SCAN+rVV10 gave the saddles' heights over their two ends within 0.008 eV of this program's on average (1.0% of their mean size), and 0.04 eV at worst."], "outcome": "The top is a saddle that was converged on DFT's forces, with a negative curvature along its mode. DFT relaxations from its two sides gave the structures before and after it. Those could stop at 0.05 eV/Å, so either may be a shelf and no true minimum.", "top_above_the_reactants_eV": {"covered": {"rev-vdW-DF2": 0.01, "r²SCAN+rVV10": 0.01, "optB88-vdW": 0.03, "RPBE": 0.01, "range": "0.02 eV, of values near zero (0.02 eV without RPBE)"}, "clean": {"rev-vdW-DF2": 0.04, "r²SCAN+rVV10": 0.02, "optB88-vdW": 0.05, "RPBE": 0.04}}, "top_above_the_free_molecule_eV": {"covered": {"rev-vdW-DF2": -0.47, "r²SCAN+rVV10": -0.64, "optB88-vdW": -0.37, "RPBE": -0.2, "range": "0.44 eV, 105% of their mean size (0.27 eV without RPBE)", "signs": "agree"}, "clean": {"rev-vdW-DF2": -0.49, "r²SCAN+rVV10": -0.67, "optB88-vdW": -0.39, "RPBE": -0.25}}, "top_above_the_products_eV": {"covered": {"rev-vdW-DF2": 0.75, "r²SCAN+rVV10": 0.77, "optB88-vdW": 0.72, "RPBE": 0.73, "range": "0.05 eV, 7% of their mean size (0.05 eV without RPBE)"}, "clean": {"rev-vdW-DF2": 0.75, "r²SCAN+rVV10": 0.79, "optB88-vdW": 0.72, "RPBE": 0.7}}, "reaction_energy_eV": {"covered": {"rev-vdW-DF2": -0.73, "r²SCAN+rVV10": -0.76, "optB88-vdW": -0.7, "RPBE": -0.71, "range": "0.06 eV, 8% of their mean size (0.06 eV without RPBE)", "signs": "agree"}, "clean": {"rev-vdW-DF2": -0.71, "r²SCAN+rVV10": -0.77, "optB88-vdW": -0.67, "RPBE": -0.66}}, "rise_of_the_top_from_the_clean_face_eV": {"rev-vdW-DF2": 0.02, "r²SCAN+rVV10": 0.03, "optB88-vdW": 0.02, "RPBE": 0.05, "range": "0.03 eV, of values near zero (0.01 eV without RPBE)", "signs": "too near zero to tell"}, "entrance": "PET-MAD pressed the molecule through the layer onto the slab and lifted it off in several ways, and DFT relaxed only the highest point of the lowest one or two, with the height of its centre held and springs that keep its bonds from stretching far, which can raise it. A point whose layer then moved by over 0.8 Å is passed over, so the easiest way in may be lower. It lay 4.4 Å from the slab, and at -0.04 eV against the free molecule in rev-vdW-DF2. So no clear barrier over the gas was seen, but the potential may hide one further in.", "rates": {"about": "By transition-state theory, at kT/h over the highest in free energy of the top and the two sides, with no tunnelling, diffusion or count of equivalent paths. Where two fragments meet, a constant is per site, and is to be multiplied by both coverages. The adsorbate's atoms vibrate harmonically on a rigid slab, with imaginary modes and those under 50 cm⁻¹ raised to that, which understates the entropy of what is loosely bound. They leave out the layer's own vibrations and the entropy of its arrangements.", "°C": [200, 300, 400], "forward": "In every method its free energy only falls, so it's at the theory's ceiling of kT/h, about 1e13 per s.", "backward": {"rev-vdW-DF2_zero_point_change_to_the_top_eV": -0.05, "rev-vdW-DF2_prefactor_over_the_top_at_300_°C_per_s": "7.1e+13", "log10_rate_constant_per_s": {"rev-vdW-DF2": [5.6, 7.1, 8.2], "r²SCAN+rVV10": [5.2, 6.8, 8.0], "optB88-vdW": [5.9, 7.4, 8.5], "RPBE": [5.8, 7.3, 8.4], "range": [0.7, 0.6, 0.5], "range_without_RPBE": [0.7, 0.6, 0.5]}}, "from_the_gas": {"about": "Of an ideal gas that is trapped at every collision, and then either leaves or takes this step, on 15 sites a nm². It assumes a free way to where the path begins, which may be a ready hole in the layer, so the real chance may be orders of magnitude lower.", "collisions_per_site_and_s_at_10_Pa": [57000.0, 52000.0, 48000.0], "log10_chance_per_collision_if_the_way_in_is_free": {"rev-vdW-DF2": [0.0, 0.0, 0.0], "r²SCAN+rVV10": [0.0, 0.0, 0.0], "optB88-vdW": [0.0, 0.0, 0.0], "RPBE": [-0.1, -0.2, -0.3], "range": [0.1, 0.2, 0.3], "range_without_RPBE": [0.0, 0.0, 0.0]}}}, "in_rev-vdW-DF2": {"apart": {"H2*": "H to 1 Ru (×2)", "H*": "H to 3 Ru"}, "along_the_path": {"before": {"eV_against_the_top_on_the_structures_mesh": -0.01, "parting_H1–H2_Å": 0.95, "bonded": "H to 1 Ru (×2)"}, "top": {"eV_against_the_top_on_the_structures_mesh": 0.0, "parting_H1–H2_Å": 1.13, "bonded": "H to 1 Ru (×2)"}, "after": {"eV_against_the_top_on_the_structures_mesh": -0.69, "parting_H1–H2_Å": 3.14, "bonded": "H to 3 Ru (×2)"}}, "at_the_top": {"bonds_to_the_slab_Å": {"H1–Ru(s)": [1.67], "H2–Ru(s)": [1.67]}, "bader_charge_e": -0.14, "bader_charges_e": {"H1": -0.07, "H2": -0.07}, "work_function_eV": {"the_layer_alone": 4.33, "with_it": 4.27}, "wavenumbers_cm-1": "696i 148 235 353 1822 1884", "to_the_nearest_spectators_Å": ["H2–H(l) 2.65", "H1–H(l) 4.08"], "structure_Å": "H1 0.00 0.00 1.54; H2 -0.91 0.68 1.59; Ru(s) -0.47 0.44 -0.01; H(l) -1.00 3.22 2.32; H(l) 1.65 -3.59 2.54"}}, "notes": ["Some of the clean face's values are from a cell of another width."], "doubts": ["Some of these results are doubtful; see the notes after them."], "notes_on_the_results": {"doubts": ["On PET-MAD 9 of 40 starts of H2* on the clean face broke up, so it may split as it lands. Its state is only the lowest that stayed whole."]}, "run_times": ["a search for a fragment's layers with the learned potential PET-MAD (180 atoms): 3,117 s on 16 vCPUs (AMD EPYC).", "anneals by molecular dynamics, and relaxations with a learned potential, and not DFT (120 atoms): 111 s on one shared H100.", "relaxations with a learned potential, and not DFT (120 atoms): 2 s on one shared H100.", "rev-vdW-DF2 relaxation of a slab in our DFT code, 4 runs (120 atoms): 376 to 642 s each on 16 vCPUs (AMD EPYC).", "rev-vdW-DF2 single point on a slab in our DFT code, with a search for lower electronic states, 4 runs (120 to 122 atoms): 217 to 772 s each on 16 vCPUs (AMD EPYC).", "a search for a fragment's poses with the learned potential PET-MAD (102 atoms): 235 s on 16 vCPUs (AMD EPYC).", "a search for a step's saddles with the learned potential PET-MAD, 2 runs (102 to 122 atoms): 951 to 1,712 s each on 16 vCPUs (AMD EPYC).", "a search for a fragment's poses among spectators with the learned potential PET-MAD (122 atoms): 905 s on 16 vCPUs (Intel Xeon).", "rev-vdW-DF2 search for a saddle and its ends in our DFT code, with the learned potential PET-MAD choosing the steps (122 atoms): 1,704 s on 16 vCPUs (AMD EPYC).", "r²SCAN+rVV10 single point on a slab in our DFT code, with a search for lower electronic states, 2 runs (120 to 122 atoms): 743 to 756 s each on 16 vCPUs (Intel Xeon).", "optB88-vdW single point on a slab in our DFT code, with a search for lower electronic states, 2 runs (120 to 122 atoms): 153 to 198 s each on 16 vCPUs (Intel Xeon).", "RPBE single point on a slab in our DFT code, with a search for lower electronic states, 2 runs (120 to 122 atoms): 87 to 99 s each on 16 vCPUs (AMD EPYC).", "rev-vdW-DF2 force constants of an adsorbate by finite differences in our DFT code (122 atoms): 1,246 s on 16 vCPUs (Intel Xeon)."]}